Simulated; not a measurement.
{"series": "Au adatoms on faces of Fe", "what_changes": "the face", "about": "These values are gathered from the members' own records, and the series may have further members that aren't given here. A pair of members is compared in the methods that have both. The methods disagree on it if two put it in opposite orders, each by more than any stated margin, and it's otherwise too close to tell if one is within that margin. Signs are counted likewise. A percentage is null where the mean size is within the margin. Agreement between methods doesn't show that they're right.", "quantities": [{"quantity": "barrier for hopping, in the easiest direction, in eV", "methods_and_checks": ["Plane-wave PAW in the DFT code. Sites and paths were searched on a learned potential that was corrected to each member's first method, and were converged in every semilocal one, while any hybrid's values are single points. A barrier for hopping is the highest saddle on the lowest route that was found from the adatom's lowest site to a copy of it, less that site's energy. On flat faces, mostly of metals, r²SCAN+rVV10's barriers have a median error of 26% against 87 measurements, which misses our mark of 20%."], "members": [{"member": "Fe(100)", "RPBE": 0.45, "r²SCAN+rVV10": 0.608}, {"member": "Fe(110)", "RPBE": 0.252, "r²SCAN+rVV10": 0.316}], "agreement": {"margin": 0.02, "r²SCAN+rVV10 against RPBE": {"on_each_member's_sign": {"agree": 2, "disagree": 0}, "on_each_pair's_order": {"agree": 1, "disagree": 0}, "mean_difference": 0.111, "mean_absolute_difference_as_percent_of_the_mean_size": 31.6, "mean_absolute_difference_in_changes_between_members_as_percent_of_their_mean_size": 47.5}}}, {"quantity": "adsorption energy, in eV", "methods_and_checks": ["Plane-wave PAW in the DFT code. Sites and paths were searched on a learned potential that was corrected to each member's first method, and were converged in every semilocal one, while any hybrid's values are single points. An adsorption energy is from the clean slab and the free atom, and is negative where the atom binds. Against 26 measured adsorption energies of metal atoms, nearly all on metals, r²SCAN+rVV10's median error is 26% (0.53 eV; always guessing the measured median gives 15%), and it binds too strongly in 21. That misses our mark of 10%."], "members": [{"member": "Fe(100)", "RPBE": -3.102, "r²SCAN+rVV10": -4.096}, {"member": "Fe(110)", "RPBE": -3.119, "r²SCAN+rVV10": -4.261}], "agreement": {"margin": 0.02, "r²SCAN+rVV10 against RPBE": {"on_each_member's_sign": {"agree": 2, "disagree": 0}, "on_each_pair's_order": {"agree": 0, "disagree": 0, "too_close_to_tell": 1}, "mean_difference": -1.07, "mean_absolute_difference_as_percent_of_the_mean_size": 34.3, "mean_absolute_difference_in_changes_between_members_as_percent_of_their_mean_size": null}}}]}